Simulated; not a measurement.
{"series": "infrared bands: dissociative adsorption, as the crystal changes (reaction: Ge₂H₆(g) → GeH₃* + GeH₃*; face: (001)-2×1; cover of the other sites: H; site: the two atoms of one dimer)", "what_changes": "the crystal", "about": "These values are gathered from the members' own records, and the series may have further members that aren't given here. A pair of members is compared in the methods that have both. The methods disagree on it if two put it in opposite orders, each by more than any stated margin, and it's otherwise too close to tell if one is within that margin. Signs are counted likewise. A percentage is null where the mean size is within the margin. Agreement between methods doesn't show that they're right.", "quantities": [{"quantity": "the harmonic wavenumber of the mean M–H stretch of MH₃, after the step, in cm⁻¹", "methods_and_checks": ["Plane-wave PAW DFT on slabs in VASP 6.6.1, with each method's force constants at its own minimum, for the atoms around the named group alone. In the quantity's name, M stands for an added group's central atom, A for one of the face's own atoms other than C, N, O or a chalcogen, and Hal for a halogen. A mean is over r²SCAN+rVV10's modes of that motion, by our code's assignment, whatever their phase or intensity, so neither it nor a highest mode need be where a member's band peaks. The other methods' modes are matched to those. Anharmonicity, which these values lack, lowers a stretch of H by about 4%, or more if it's hydrogen-bonded. Against 31 measured bands of groups on semiconductors, r²SCAN+rVV10's wavenumbers (with anharmonicity for stretches of H, and otherwise harmonic) are a median 0.6% off, or 12 cm⁻¹, with 12 too high. 30 are within 6%, and the worst is 7% off. Of 23 differences of 20 cm⁻¹ or more between like bands, 23 have the right sign, and their median error is 30%. That passed our marks, which were a median of 2.5%, nine in ten within 6%, four signs in five, and differences to 50%."], "members": [{"member": "Ge, at the two atoms of one dimer (bare Ge and bare Ge)", "note": "Here it's the mean Ge–H stretch of GeH₃ on Ge.", "r²SCAN+rVV10": 2132.0, "rev-vdW-DF2": 2055.0, "PBEsol": 2073.0}, {"member": "Si, at the two atoms of one dimer (bare Si and bare Si)", "note": "Here it's the mean Ge–H stretch of GeH₃ on Si.", "r²SCAN+rVV10": 2132.0, "rev-vdW-DF2": 2055.0, "PBEsol": 2073.0}, {"member": "Si₀.₂₅Ge₀.₇₅, at the two atoms of one dimer (bare Si and bare Si)", "note": "Here it's the mean Ge–H stretch of GeH₃ on Si.", "r²SCAN+rVV10": 2130.0, "rev-vdW-DF2": 2053.0, "PBEsol": 2071.0}, {"member": "Si₀.₅Ge₀.₅, at the two atoms of one dimer (bare Si and bare Si)", "note": "Here it's the mean Ge–H stretch of GeH₃ on Si.", "r²SCAN+rVV10": 2131.0, "rev-vdW-DF2": 2054.0, "PBEsol": 2072.0}], "agreement": {"margin": 10.0, "all methods": {"on_each_member's_sign": {"agree": 4, "disagree": 0}, "on_each_pair's_order": {"agree": 0, "disagree": 0, "too_close_to_tell": 6}}, "rev-vdW-DF2 against r²SCAN+rVV10": {"on_each_member's_sign": {"agree": 4, "disagree": 0}, "on_each_pair's_order": {"agree": 0, "disagree": 0, "too_close_to_tell": 6}, "mean_difference": -77.0, "mean_absolute_difference_as_percent_of_the_mean_size": 3.6, "mean_absolute_difference_in_changes_between_members_as_percent_of_their_mean_size": null}, "PBEsol against r²SCAN+rVV10": {"on_each_member's_sign": {"agree": 4, "disagree": 0}, "on_each_pair's_order": {"agree": 0, "disagree": 0, "too_close_to_tell": 6}, "mean_difference": -59.0, "mean_absolute_difference_as_percent_of_the_mean_size": 2.8, "mean_absolute_difference_in_changes_between_members_as_percent_of_their_mean_size": null}}}, {"quantity": "the harmonic wavenumber of the mean umbrella of MH₃, after the step, in cm⁻¹", "methods_and_checks": ["Plane-wave PAW DFT on slabs in VASP 6.6.1, with each method's force constants at its own minimum, for the atoms around the named group alone. In the quantity's name, M stands for an added group's central atom, A for one of the face's own atoms other than C, N, O or a chalcogen, and Hal for a halogen. A mean is over r²SCAN+rVV10's modes of that motion, by our code's assignment, whatever their phase or intensity, so neither it nor a highest mode need be where a member's band peaks. The other methods' modes are matched to those. Anharmonicity, which these values lack, lowers a stretch of H by about 4%, or more if it's hydrogen-bonded. Against 31 measured bands of groups on semiconductors, r²SCAN+rVV10's wavenumbers (with anharmonicity for stretches of H, and otherwise harmonic) are a median 0.6% off, or 12 cm⁻¹, with 12 too high. 30 are within 6%, and the worst is 7% off. Of 23 differences of 20 cm⁻¹ or more between like bands, 23 have the right sign, and their median error is 30%. That passed our marks, which were a median of 2.5%, nine in ten within 6%, four signs in five, and differences to 50%."], "members": [{"member": "Ge, at the two atoms of one dimer (bare Ge and bare Ge)", "note": "Here it's the mean umbrella of GeH₃ on Ge.", "r²SCAN+rVV10": 764.0, "rev-vdW-DF2": 735.0, "PBEsol": 727.0}, {"member": "Si, at the two atoms of one dimer (bare Si and bare Si)", "note": "Here it's the mean umbrella of GeH₃ on Si.", "r²SCAN+rVV10": 773.0, "rev-vdW-DF2": 748.0, "PBEsol": 736.0}, {"member": "Si₀.₂₅Ge₀.₇₅, at the two atoms of one dimer (bare Si and bare Si)", "note": "Here it's the mean umbrella of GeH₃ on Si.", "r²SCAN+rVV10": 773.0, "rev-vdW-DF2": 745.0, "PBEsol": 736.0}, {"member": "Si₀.₅Ge₀.₅, at the two atoms of one dimer (bare Si and bare Si)", "note": "Here it's the mean umbrella of GeH₃ on Si.", "r²SCAN+rVV10": 773.0, "rev-vdW-DF2": 747.0, "PBEsol": 736.0}], "agreement": {"margin": 10.0, "all methods": {"on_each_member's_sign": {"agree": 4, "disagree": 0}, "on_each_pair's_order": {"agree": 0, "disagree": 0, "too_close_to_tell": 6}}, "rev-vdW-DF2 against r²SCAN+rVV10": {"on_each_member's_sign": {"agree": 4, "disagree": 0}, "on_each_pair's_order": {"agree": 0, "disagree": 0, "too_close_to_tell": 6}, "mean_difference": -27.0, "mean_absolute_difference_as_percent_of_the_mean_size": 3.5, "mean_absolute_difference_in_changes_between_members_as_percent_of_their_mean_size": null}, "PBEsol against r²SCAN+rVV10": {"on_each_member's_sign": {"agree": 4, "disagree": 0}, "on_each_pair's_order": {"agree": 0, "disagree": 0, "too_close_to_tell": 6}, "mean_difference": -37.0, "mean_absolute_difference_as_percent_of_the_mean_size": 4.8, "mean_absolute_difference_in_changes_between_members_as_percent_of_their_mean_size": null}}}, {"quantity": "the harmonic wavenumber of the highest heavy-atom stretch of MH₃, after the step, in cm⁻¹", "methods_and_checks": ["Plane-wave PAW DFT on slabs in VASP 6.6.1, with each method's force constants at its own minimum, for the atoms around the named group alone. In the quantity's name, M stands for an added group's central atom, A for one of the face's own atoms other than C, N, O or a chalcogen, and Hal for a halogen. A mean is over r²SCAN+rVV10's modes of that motion, by our code's assignment, whatever their phase or intensity, so neither it nor a highest mode need be where a member's band peaks. The other methods' modes are matched to those. Anharmonicity, which these values lack, lowers a stretch of H by about 4%, or more if it's hydrogen-bonded. Against 31 measured bands of groups on semiconductors, r²SCAN+rVV10's wavenumbers (with anharmonicity for stretches of H, and otherwise harmonic) are a median 0.6% off, or 12 cm⁻¹, with 12 too high. 30 are within 6%, and the worst is 7% off. Of 23 differences of 20 cm⁻¹ or more between like bands, 23 have the right sign, and their median error is 30%. That passed our marks, which were a median of 2.5%, nine in ten within 6%, four signs in five, and differences to 50%."], "members": [{"member": "Si, at the two atoms of one dimer (bare Si and bare Si)", "note": "Here it's the highest heavy-atom stretch of GeH₃ on Si.", "r²SCAN+rVV10": 416.0, "rev-vdW-DF2": 401.0, "PBEsol": 405.0}, {"member": "Si₀.₂₅Ge₀.₇₅, at the two atoms of one dimer (bare Si and bare Si)", "note": "Here it's the highest heavy-atom stretch of GeH₃ on Si.", "r²SCAN+rVV10": 414.0, "rev-vdW-DF2": 400.0, "PBEsol": 403.0}, {"member": "Si₀.₅Ge₀.₅, at the two atoms of one dimer (bare Si and bare Si)", "note": "Here it's the highest heavy-atom stretch of GeH₃ on Si.", "r²SCAN+rVV10": 415.0, "rev-vdW-DF2": 401.0, "PBEsol": 404.0}], "agreement": {"margin": 10.0, "all methods": {"on_each_member's_sign": {"agree": 3, "disagree": 0}, "on_each_pair's_order": {"agree": 0, "disagree": 0, "too_close_to_tell": 3}}, "rev-vdW-DF2 against r²SCAN+rVV10": {"on_each_member's_sign": {"agree": 3, "disagree": 0}, "on_each_pair's_order": {"agree": 0, "disagree": 0, "too_close_to_tell": 3}, "mean_difference": -14.3, "mean_absolute_difference_as_percent_of_the_mean_size": 3.5, "mean_absolute_difference_in_changes_between_members_as_percent_of_their_mean_size": null}, "PBEsol against r²SCAN+rVV10": {"on_each_member's_sign": {"agree": 3, "disagree": 0}, "on_each_pair's_order": {"agree": 0, "disagree": 0, "too_close_to_tell": 3}, "mean_difference": -11.0, "mean_absolute_difference_as_percent_of_the_mean_size": 2.7, "mean_absolute_difference_in_changes_between_members_as_percent_of_their_mean_size": null}}}]}